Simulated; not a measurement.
{"formula": "NiS2", "space_group": "Pa-3", "property": "vacancy", "of": {"defect": "Ni vacancy", "charge": 0}, "method": {"name": "r²SCAN supercell, relaxed in a fixed cell", "program": "dft", "known_error": "In 25 pure metals the vacancy's energy was 0.3 eV from the measured one on average and up to 1.1 eV off, and five vacancies other than O's in compounds with a gap were 0.2 to 1.1 eV too low; no alloy or metallic compound was checked, and of magnetic compounds only two oxides, whose O vacancies were 0.3 and 0.9 eV too high."}, "notes": ["It is in an antiferromagnetic supercell of 96 atoms that repeats every 11.4 Å.", "In the compound the chemical potential of Ni is at most its element's, and wherever it is lower, the vacancy costs less by as much.", "This functional tends to spread holes that may really be localised, with a distortion and a deep level, and no starting structure was made to localise a single one.", "Only the neutral defect was calculated, though in a crystal with a gap a charged one may cost less.", "The remaining notes are on the crystal's structure and ground state.", "r²SCAN's large moments can open a gap in a chalcogenide or pnictide of Fe, Co or Ni that is really a metal, as FeSe is, though a real gap may also be over twice as wide.", "r²SCAN can choose the wrong magnetic order, or give one to a crystal that really has none."], "caution": "Some of these results are doubtful; see the notes after them.", "values": {"formation_energy_with_its_atom_put_in_its_element_eV": 2.17, "the_same_with_no_atom_moved_eV": 2.27, "element_as": "ferromagnetic fcc Ni (space group Fm-3m)", "change_of_net_moment_muB": null}, "structure": {"cell": {"a": 5.695}, "sites": [["Ni", "4a", 0, 0, 0], ["S", "8c", 0.3953, 0.3953, 0.3953]], "relaxed_in": "r²SCAN", "starting_structure": "a measured one from the Crystallography Open Database"}, "ground_state": {"method": "r²SCAN", "program": "dft", "energy_above_hull_meV_per_atom": 0, "magnetic_order": "antiferromagnetic"}, "notes_on_the_results": {"notes": ["A magnetic order or a slight distortion makes its Ni atoms unlike, and this is the cheapest that was calculated.", "Relaxing moves the nearest atoms: 6 S by 0.04 Å outwards.", "It has a net moment of 0.55 μB. This cell's electrons don't divide between the spins in whole numbers, as a lone defect's would, so its moment is unsure. The crystal's gap in r²SCAN is 0.55 eV, and the vacancy leaves 2.0 holes in the valence band or near it. Electrons or holes crowd the band of so small a cell, and an estimate of that, 0.05 eV, has been taken off the energy.", "A learned potential (PET-OMat) gave DFT its first guesses, and found no other low minimum by pushing the atoms around this vacancy. Six further starting structures for DFT had a new bond between two of the vacancy's anions. Those gave no clearly lower form. Also relaxed: another Ni, 0.03 eV higher (its largest move is S's 0.05 Å)."]}, "run_times": {"this_property": ["The learned potential PET-OMat, relaxations of a supercell with a vacancy (95 atoms, 2 defect positions): 59 s on 16 vCPUs (AMD EPYC).", "r²SCAN relaxation in a fixed cell, 9 runs (2×2×2 k-mesh, spin-polarised): from 79 s (95 atoms, 4 steps) to 7.2 min (95 atoms, 8 steps) on 16 vCPUs (Intel Xeon), summing to 38 min.", "r²SCAN single point, 13 runs (spin-polarised): from 20 s (24 atoms, 128 k-points) to 4.4 min (95 atoms, 32 k-points) on 16 vCPUs (Intel Xeon), summing to 25 min.", "r²SCAN single point (24 atoms, 32 k-points, spin-polarised): 40 s on 4 vCPUs (Intel Xeon).", "Together these used 17 vCPU-hours.", "Its runs, timed or not, include those on the perfect crystal, but not any shared ones behind its element's energy."]}}